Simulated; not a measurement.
{"formula": "Pt5ZnBi", "space_group": "P4/mmm", "property": "Bader charges", "method": {"name": "r²SCAN, with Bader's analysis of the density", "program": "our DFT code", "known_error": "In our tests on over 100 crystals, our DFT code's and VASP's mean charges of an element differed by 0.01 e in the median, and by about 0.3 e at most, in perchlorates, where our DFT code's match a calculation with all the electrons."}, "notes": ["Sites are numbered by element in the order of the structure's list, and are given only where an element's atoms differ by 0.05 e or more.", "A Bader charge is not an oxidation state: in a salt it's usually smaller, and in an alloy it also counts how the atoms share the space.", "Our own script averages the atoms' charges, and gives any maximum of the density on a bond between two like atoms of a non-metal or metalloid to those atoms.", "Electrons between the atoms, as in an electride, count as an atom's unless the density has a maximum there.", "The values leave out spin–orbit coupling."], "values": {"mean_charges_e": {"Pt": -0.33, "Zn": 0.83, "Bi": 0.79}, "charges_of_unlike_sites_e": {"Pt1": -0.24, "Pt2": -0.35}, "mean_basin_volumes_Å3": {"Pt": 18.3, "Zn": 9.7, "Bi": 20.6}}, "structure": {"cell": {"a": 3.926, "c": 7.886}, "sites": [["Pt", "1a", 0, 0, 0], ["Pt", "4i", 0, 0.5, 0.2435], ["Zn", "1c", 0.5, 0.5, 0], ["Bi", "1b", 0, 0, 0.5]], "relaxed_in": "r²SCAN", "starting_structure": "a calculated one from the Alexandria database"}, "ground_state": {"method": "r²SCAN", "program": "our DFT code", "energy_above_hull_meV_per_atom": 53, "magnetic_order": "none"}, "run_times": {"this_property": ["Our DFT code, r²SCAN single point with Bader charges (7 atoms, 810 k-points): 29 s on 4 vCPUs (AMD EPYC)."]}}